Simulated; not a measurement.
{"formula": "MgZn3O4", "space_group": "Pmn2_1", "property": "phonon spectrum", "method": {"name": "harmonic phonons by finite displacements in r²SCAN", "program": "The DFT code for the forces and phonopy 4.13 for the interpolation, with our own scripts for the force constants and sums", "known_error": "In our tests of r²SCAN on insulators without moments, the highest optical frequency at Γ, without any longitudinal shift, was typically 1.3% from the measured one (91 crystals) and the entropy at 298 K 1.2% (62), with nine in ten within about 6 and 4%, but one soft polar mode was 30% too low."}, "notes": ["The force constants are from frozen waves at 12 distinct wavevectors, on a superlattice that is at least 11 Å across.", "The LO–TO splitting is from Born charges and ε∞ found by perturbation theory with r²SCAN.", "The optical frequencies at Γ are without the shift of the longitudinal modes.", "The sums over the modes are given whether or not the crystal survives to each temperature, and leave out anharmonicity and thermal expansion.", "An instability between the calculated wavevectors could be missed, as could a weak one to a uniform strain.", "The Debye temperature is that of a Debye spectrum with the same mean frequency, and can lie far from the usual one, which rests on the sound waves.", "The dispersion's lines are in the reciprocal axes of the conventional cell, and run from Γ up to the wave that doubles the primitive cell. A point with * is interpolated, which is least sure for the lowest branches, and can make a real mode imaginary. At ζ = 0 the longitudinal modes have their shift for that direction.", "Wavevectors q are in the reciprocal axes of the conventional cell.", "The remaining notes are on the crystal's structure and ground state.", "The gap of an oxide of Zn, Cd, In or tetravalent Sn in r²SCAN is often half the real one."], "structure": {"cell": {"a": 6.486, "b": 5.617, "c": 5.187}, "sites": [["Mg", "2a", 0, 0.1659, 0], ["Zn", "2a", 0, 0.8307, 0.4997], ["Zn", "4b", 0.2499, 0.3342, 0.5], ["O", "2a", 0, 0.1657, 0.6195], ["O", "2a", 0, 0.8339, 0.1175], ["O", "4b", 0.2487, 0.3326, 0.1178]], "relaxed_in": "r²SCAN", "starting_structure": "a calculated one from the Alexandria database"}, "values": {"has_imaginary_modes": false, "highest_frequency_cm-1": 630, "optical_frequencies_at_gamma_cm-1": [93, 103, 109, 126, 128, 131, 148, 150, 161, 174, 180, 180, 195, 212, 217, 287, 293, 298, 306, 317, 321, 410, 419, 423, 424, 430, 435, 449, 465, 475, 480, 480, 485, 496, 511, 517, 523, 525, 530, 535, 538, 550, 553, 564, 570], "highest_longitudinal_frequency_at_gamma_cm-1": 630, "frequencies_at_zone_boundary_cm-1": {"q = (0, 1/2, 0)": [72, 73, 84, 86, 95, 97, 128, 131, 135, 145, 150, 152, 161, 179, 182, 201, 202, 209, 281, 294, 301, 306, 309, 324, 404, 418, 426, 433, 437, 438, 455, 468, 469, 483, 492, 500, 502, 509, 517, 523, 528, 538, 546, 550, 552, 556, 583, 623], "q = (1/2, 0, 0)": [74, 74, 75, 75, 131, 131, 142, 142, 147, 147, 149, 149, 178, 178, 183, 183, 211, 211, 284, 284, 301, 301, 307, 307, 412, 412, 432, 432, 456, 456, 471, 471, 478, 478, 494, 494, 515, 515, 519, 519, 530, 530, 537, 537, 543, 543, 612, 612], "q = (0, 0, 1/2)": [78, 78, 78, 78, 109, 109, 113, 113, 122, 122, 131, 131, 166, 166, 184, 184, 202, 202, 292, 292, 318, 318, 327, 327, 422, 422, 428, 428, 440, 440, 451, 451, 476, 476, 486, 486, 519, 519, 520, 520, 543, 543, 552, 552, 559, 559, 588, 588], "q = (1/2, 1/2, 0)": [100, 100, 103, 103, 107, 107, 113, 113, 147, 147, 158, 158, 189, 189, 198, 198, 202, 202, 275, 275, 298, 298, 306, 306, 410, 410, 437, 437, 453, 453, 460, 460, 479, 479, 499, 499, 508, 508, 516, 516, 521, 521, 543, 543, 566, 566, 605, 605], "q = (0, 1/2, 1/2)": [103, 103, 111, 111, 116, 116, 117, 117, 120, 120, 135, 135, 141, 141, 152, 152, 219, 219, 281, 281, 318, 318, 331, 331, 429, 429, 439, 439, 445, 445, 445, 445, 452, 452, 493, 493, 511, 511, 521, 521, 545, 545, 554, 554, 566, 566, 592, 592], "q = (1/2, 0, 1/2)": [103, 103, 106, 106, 111, 111, 118, 118, 122, 122, 131, 131, 181, 181, 192, 192, 203, 203, 275, 275, 308, 308, 323, 323, 427, 427, 433, 433, 436, 436, 454, 454, 479, 479, 492, 492, 520, 520, 528, 528, 535, 535, 541, 541, 563, 563, 598, 598], "q = (1/2, 1/2, 1/2)": [113, 113, 114, 114, 120, 120, 125, 125, 128, 128, 136, 136, 153, 153, 161, 161, 233, 233, 286, 286, 304, 304, 312, 312, 433, 433, 438, 438, 442, 442, 453, 453, 458, 458, 501, 501, 504, 504, 509, 509, 544, 544, 570, 570, 576, 576, 578, 578]}, "dispersion_cm-1": {"(ζ, 0, 0)": {"ζ = 0": [0, 0, 0, 93, 103, 109, 126, 128, 131, 148, 151, 161, 174, 180, 181, 195, 212, 217, 287, 293, 298, 311, 317, 321, 410, 419, 424, 430, 435, 449, 465, 475, 480, 480, 484, 496, 500, 511, 518, 523, 525, 535, 538, 550, 553, 564, 570, 627], "ζ = 1/4*": [37, 38, 80, 105, 105, 115, 118, 133, 137, 152, 158, 160, 169, 175, 189, 193, 208, 213, 288, 288, 299, 302, 314, 315, 410, 415, 431, 434, 443, 450, 464, 474, 478, 483, 484, 503, 506, 513, 514, 525, 528, 531, 536, 544, 549, 550, 592, 624], "ζ = 1/2": [74, 74, 75, 75, 131, 131, 142, 142, 147, 147, 149, 149, 178, 178, 183, 183, 211, 211, 284, 284, 301, 301, 307, 307, 412, 412, 432, 432, 456, 456, 471, 471, 478, 478, 494, 494, 515, 515, 519, 519, 530, 530, 537, 537, 543, 543, 612, 612]}, "(0, ζ, 0)": {"ζ = 0": [0, 0, 0, 93, 103, 109, 126, 128, 131, 148, 150, 161, 174, 180, 180, 196, 212, 217, 287, 293, 304, 306, 317, 321, 410, 423, 424, 430, 434, 435, 465, 475, 480, 480, 485, 496, 502, 517, 523, 525, 530, 535, 538, 547, 553, 558, 564, 630], "ζ = 1/4*": [41, 44, 89, 93, 112, 116, 117, 118, 128, 141, 145, 156, 162, 171, 180, 196, 216, 222, 289, 292, 296, 308, 316, 318, 407, 419, 426, 433, 434, 444, 450, 473, 473, 484, 492, 494, 502, 511, 517, 528, 531, 537, 540, 541, 559, 561, 570, 627], "ζ = 1/2": [72, 73, 84, 86, 95, 97, 128, 131, 135, 145, 150, 152, 161, 179, 182, 201, 202, 209, 281, 294, 301, 306, 309, 324, 404, 418, 426, 433, 437, 438, 455, 468, 469, 483, 492, 500, 502, 509, 517, 523, 528, 538, 546, 550, 552, 556, 583, 623]}, "(0, 0, ζ)": {"ζ = 0": [0, 0, 0, 93, 103, 109, 126, 128, 131, 148, 150, 161, 174, 180, 180, 195, 213, 217, 293, 294, 298, 306, 317, 321, 419, 423, 424, 430, 435, 449, 465, 475, 480, 480, 485, 492, 511, 517, 518, 523, 530, 535, 537, 549, 550, 564, 570, 608], "ζ = 1/4": [44, 44, 95, 98, 104, 106, 111, 115, 126, 136, 141, 146, 167, 169, 174, 187, 195, 234, 295, 300, 304, 314, 314, 324, 419, 423, 424, 429, 434, 447, 464, 468, 470, 478, 481, 491, 515, 519, 520, 521, 537, 538, 541, 551, 561, 562, 570, 604], "ζ = 1/2": [78, 78, 78, 78, 109, 109, 113, 113, 122, 122, 131, 131, 166, 166, 184, 184, 202, 202, 292, 292, 318, 318, 327, 327, 422, 422, 428, 428, 440, 440, 451, 451, 476, 476, 486, 486, 519, 519, 520, 520, 543, 543, 552, 552, 559, 559, 588, 588]}}, "density_of_states": {"bin_width_cm-1": 40, "percent_of_modes": [0, 2, 12, 12, 9, 3, 0, 11, 1, 0, 10, 11, 11, 12, 5, 2]}, "mean_frequency_cm-1": 340, "mean_frequency_by_element_cm-1": {"Mg": 356, "Zn": 186, "O": 451}, "debye_temperature_of_the_mean_frequency_K": 651, "widest_gap_cm-1": 72, "branch_groups": [{"branches": 18, "range_cm-1": [0, 235], "kinetic_energy_percent": {"Zn": 80, "O": 13}}, {"branches": 6, "range_cm-1": [274, 332], "kinetic_energy_percent": {"Mg": 43, "Zn": 35, "O": 22}}, {"branches": 24, "range_cm-1": [404, 630], "kinetic_energy_percent": {"O": 85}}], "zero_point_energy_meV_per_atom": 63.2, "vibrational_free_energy_meV_per_atom": {"50 K": 63, "100 K": 61, "200 K": 52, "298 K": 35, "600 K": -54, "1000 K": -228}, "vibrational_entropy_J_per_K_mol_atoms": {"50 K": 1.4, "100 K": 5.2, "200 K": 13.2, "298 K": 20.2, "600 K": 35.4, "1000 K": 47.6}, "isochoric_heat_capacity_J_per_K_mol_atoms": {"50 K": 3.3, "100 K": 8.1, "200 K": 15.4, "298 K": 19.5, "600 K": 23.3, "1000 K": 24.3}, "isochoric_specific_heat_at_298_K_J_per_g_K": 0.547, "mean_on_site_force_constant_N_per_m": {"Mg": 214, "Zn": 178, "O": 206}, "rms_displacement_along_one_axis_at_298_K_Å": {"Mg": 0.083, "Zn": 0.086, "O": 0.084}, "rms_displacement_along_one_axis_at_0_K_Å": {"Mg": 0.05, "Zn": 0.043, "O": 0.054}, "rms_displacement_by_axis_at_298_K_Å": {"Mg": {"a": 0.08, "b": 0.081, "c": 0.088}, "Zn": {"a": 0.084, "b": 0.084, "c": 0.089}, "O": {"a": 0.082, "b": 0.082, "c": 0.087}}}, "ground_state": {"method": "r²SCAN", "program": "dft", "energy_above_hull_meV_per_atom": 24, "magnetic_order": "none"}, "notes_on_the_results": {"notes": ["The zone's boundary is listed only where a wave doubles the cell. The softest mode there has 77% of its kinetic energy on Zn and 18% on O, and moves the atoms mostly along a."]}, "run_times": {"this_property": ["r²SCAN single point (16 atoms, 128 k-points): 21 s on 4 vCPUs (AMD EPYC).", "r²SCAN single point, 173 runs: from 9 s (16 atoms, 128 k-points) to 80 s (64 atoms, 32 k-points) on 16 vCPUs (AMD EPYC), summing to 82 min.", "r²SCAN DFPT permittivity and Born charges with their ground state (16 atoms, 96 k-points, further k-points of its own for the field's response): 46 s on 16 vCPUs (AMD EPYC).", "phonopy, phonon spectrum and thermal properties from given force constants (16 atoms): 4 s on 4 vCPUs (AMD EPYC).", "phonopy, phonon density of states from given force constants (16 atoms): 2 s on 4 vCPUs (AMD EPYC).", "phonopy, phonon dispersion from given force constants (16 atoms): 2 s on 4 vCPUs (AMD EPYC).", "Together these used 22 vCPU-hours."]}}